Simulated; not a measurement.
{"formula": "CaSnSb", "space_group": "P4/nmm", "property": "Bader charges", "method": {"name": "r²SCAN+rVV10, with Bader's analysis of the density", "program": "our DFT code", "known_error": "In our tests on over 100 crystals, our DFT code's and VASP's mean charges of an element differed by 0.01 e in the median, and by about 0.3 e at most, in perchlorates, where our DFT code's match a calculation with all the electrons."}, "notes": ["A Bader charge is not an oxidation state: in a salt it's usually smaller, and in an alloy it also counts how the atoms share the space.", "Our own script averages the atoms' charges, and gives any maximum of the density on a bond between two like atoms of a non-metal or metalloid to those atoms.", "Electrons between the atoms, as in an electride, count as an atom's unless the density has a maximum there.", "The values leave out spin–orbit coupling."], "values": {"mean_charges_e": {"Ca": 1.41, "Sn": -0.06, "Sb": -1.35}, "mean_basin_volumes_Å3": {"Ca": 15.1, "Sn": 32.2, "Sb": 44.8}}, "structure": {"origin_choice": 2, "cell": {"a": 4.438, "c": 9.356}, "sites": [["Ca", "2c", 0.25, 0.25, 0.175], ["Sn", "2c", 0.25, 0.25, 0.5366], ["Sb", "2c", 0.25, 0.25, 0.8319]], "relaxed_in": "r²SCAN+rVV10", "starting_structure": "a calculated one from the Alexandria database"}, "ground_state": {"method": "r²SCAN+rVV10", "program": "our DFT code", "energy_above_hull_meV_per_atom": 44, "magnetic_order": "none"}, "run_times": {"this_property": ["Our DFT code, r²SCAN+rVV10 single point with Bader charges (6 atoms, 486 k-points): 20 s on 4 vCPUs (AMD EPYC)."]}}